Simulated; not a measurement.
{"formula": "Na2SeO3", "space_group": "P2_1/c", "property": "barrier to an ion's migration", "of": {"ion": "Na", "charge": 1, "mechanism": "interstitial", "path": "the easiest that leads in all three directions"}, "method": {"name": "r²SCAN in a supercell, on paths from nudged elastic bands in the learned potential PET-MAD", "program": "The DFT code, with UPET 0.3.1 and ASE 3.30 for the paths", "known_error": "For insulators' own interstitials we have compared only four barriers with measurements, and plain r²SCAN was 0.2 to 0.4 eV too low for F in three fluorites, and 0.06 for Ag in AgBr."}, "notes": ["The barrier is the least energy, above the lowest form of one isolated interstitial, at which the hops that were found join into one network in three directions. The energy to make the interstitial, its binding to other defects, and zero-point motion are left out.", "The supercell has 48 atoms and repeats every 8.3 Å, with the crystal's lattice held. The interstitial is made by adding Na⁺, against a uniform background charge, so no polaron goes with it.", "The potential's own figures, the hops' lengths and the size corrections come from structures that the learned potential PET-MAD relaxed and DFT didn't. The potential was trained on r²SCAN, and has no notion of charge.", "Each energy has its own size correction, for the strain between the defect and its periodic copies, which the potential finds in a cell of 288 atoms.", "An element's sites are numbered in the order in which the structure lists them.", "The search follows a limited number of forms and hops, and can miss a lower path.", "Fixed settings of the search for hops, unless a run says otherwise: BFGS relaxes the defect's forms to 0.015 eV/Å or for 150 steps, whichever comes first. Each hop is first relaxed halfway along, in up to 5 of the roomiest ways past the atoms in between. Only hops that may bear on a barrier, and a few more, get a band, by one of those ways. Another way gets one only if its middle lies below that band's top, so a lower way can be missed. A band starts with 5 to 9 images between its ends, and has springs of 1 eV/Å² and the improved tangent. FIRE moves it to 0.3 eV/Å or for 25 steps, and then, with its top image climbing and looser limits for the others, to 0.04 eV/Å or for 80 steps. A band that passes a resting place is split there. A top image that hasn't settled is then moved on its own, by BFGS. A hop is given up if its ends relax to other places, if over 0.12 eV/Å is left on its top image, or if an atom jumps over 2.2 Å between images. In a larger cell BFGS relaxes each form and saddle to 0.01 eV/Å or for 110 steps, with a saddle kept from moving along its unstable mode, or along its band if none is found. It counts as lost there if its fastest atom's distance to one of its 4 nearest neighbours changes by over 0.3 Å. Any band still running 120 minutes into the search is stopped, and so is any relaxation at 180 minutes.", "Fixed settings of the denser bands in PET-MAD: up to 12 hops that still have no saddle, and may decide the easiest path or the barrier that was asked for, get such bands from two starts, and keep the lower. Those have 7 to 35 images between their ends, whatever number the run has set, and springs of 5 eV/Å². FIRE moves them whole for up to 250 steps, and only then do their top images climb, by BFGS. They are given up 220 minutes into the search, and in this potential the search's other two limits on time are 180 minutes longer than usual.", "Fixed settings of DFT's correction of a hop: it takes up to 10 quasi-Newton steps, which start from the potential's force constants and move no atom over 0.2 Å. They end once the next is predicted to change the energy by under 0.02 eV, or 0.06 after the last that is allowed, and that change is added. A saddle whose first forces reach 0.15 eV/Å (rms) is also tested by a step off it, if any step is left.", "The remaining notes are on the crystal's structure and ground state.", "The gap in r²SCAN is typically 20 to 30% too narrow, by our tests."], "caution": "Some of these results are doubtful; see the notes after them.", "values": {"barrier_in_all_three_directions_eV": 0.52, "hops_calculated_in_DFT": [{"between": "form A and form A", "length_Å": 2.02, "saddle_above_the_lowest_form_eV": 0.35}, {"between": "form C and form C", "atoms_move_by_Å": [2.71, 1.97, 1.53, 1.01], "saddle_above_the_lowest_form_eV": 0.52}, {"between": "form C and form D", "atoms_move_by_Å": [2.83, 1.53], "saddle_above_the_lowest_form_eV": 0.52}, {"between": "form B and form C", "atoms_move_by_Å": [2.71, 1.9, 1.53], "saddle_above_the_lowest_form_eV": 0.52}], "energy_above_the_lowest_form_eV": {"form A": 0.0, "form C": 0.14, "form B": 0.14}, "neighbours_of_the_ion_that_moves_farthest": {"at_the_limiting_saddle": "3 O at 2.08 to 2.19 Å, 1 more O at 2.52 Å and 1 Se at 2.79 Å", "nearest_other_atom_there": "Na at 2.48 Å", "nearest_O_there_had_they_not_moved": "1.82 to 2.22 Å", "nearest_O_when_it_is_on_its_lattice_site": "6 at 2.34 to 2.62 Å"}, "size_correction_in_the_barrier_eV": -0.05, "by_the_learned_potential_alone": {"barrier_in_all_three_directions_eV": 0.47, "energies_along_the_limiting_hop_without_size_correction_eV": [0.17, 0.27, 0.47, 0.52, 0.4, 0.24, 0.17], "limiting_hop_bows_by_Å": 0.2}}, "structure": {"cell": {"a": 4.865, "b": 9.942, "c": 6.816, "beta": 91.17}, "sites": [["Na", "4e", 0.2395, 0.087, 0.1497], ["Na", "4e", 0.2576, 0.7468, 0.0884], ["Se", "4e", 0.2761, 0.0836, 0.6872], ["O", "4e", 0.2181, 0.21, 0.8526], ["O", "4e", 0.2531, 0.558, 0.3302], ["O", "4e", 0.3779, 0.5995, 0.837]], "relaxed_in": "r²SCAN", "starting_structure": "a measured one from the Crystallography Open Database"}, "ground_state": {"method": "r²SCAN", "program": "dft", "energy_above_hull_meV_per_atom": 0, "magnetic_order": "none"}, "notes_on_the_results": {"notes": ["As the potential relaxes it, without DFT, the interstitial can rest in several forms. Form A is at (0.02, 0.08, 0.42), with 4 O at 2.18 to 2.43 Å, 2 Se at 2.56 to 2.59 Å and 2 Na at 2.59 Å. Form B, which is 0.12 eV higher, is at (0.43, 0.15, 0.32), with 4 O at 2.17 to 2.43 Å, 1 more O at 2.58 Å, 3 Se at 2.78 to 2.96 Å and 2 Na at 2.49 Å. Form C, which is 0.12 eV higher, is a pair of Na atoms 2.49 Å apart, in place of one on a site of Na1. Form D, which is 0.23 eV higher, is at (0.07, 0.74, 0.39), with 4 O at 2.11 to 2.24 Å, 1 Se at 2.65 Å and 3 Na at 2.34 to 2.64 Å.", "The path also needs 4 other kinds of hop, with lower saddles, which this calculation left to the potential.", "On the potential's interstitial and saddle, r²SCAN found forces of 0.14 eV/Å (rms). Relaxing them in r²SCAN moved atoms by up to 0.12 Å. That took 1 step for the interstitial and 1 step for the saddle.", "Of 40 candidate hops, the potential has a finished band for 31. The search dropped 4 of the 40 beforehand, for lying over about 5 eV halfway or for sliding to another resting place. With no correction for the cell's size, it has the limiting hop's top at 0.52 eV. The lowest hops that this calculation left to the potential are one from form C to form D, in which 3 atoms move together, by 1.97, 1.59 and 1.01 Å, with its top at 0.25 eV; one from form B to form D, in which 2 atoms move together, by 1.90 and 1.59 Å, at 0.26 eV; one from form A to form C, in which 2 atoms move together, by 2.17 and 1.01 Å, at 0.28 eV. Those with no finished band include one from form B to form C, of 1.01 Å, whose roughly relaxed middle lies at 0.17 eV.", "The easiest path, which crosses the crystal along c, takes 0.35 eV, by a calculation that rests partly on structures which only the potential relaxed.", "In the supercell the potential has 0.35 eV for the saddle that limits its own easiest path, and on the same structures, with no atom moved, a second potential, PET-OMat, has 0.37 eV."]}, "run_times": {"this_property": ["The learned potential PET-MAD, relaxations and nudged elastic bands for an interstitial's hops, then single points of the smaller cell in PET-OMat (49 atoms, at least 31 paths, minima and saddles relaxed again with 289 atoms): 38 min on 16 vCPUs (Intel Xeon).", "The learned potential PET-MAD, finite-difference Hessian to precondition DFT's steps, 7 runs (49 atoms): 26 to 48 s each on 4 vCPUs, summing to 4.2 min.", "r²SCAN single point, 14 runs (49 atoms, 1 k-point, charged cell): 9 to 16 s each on 4 vCPUs, summing to 2.9 min.", "Together these used 11 vCPU-hours."]}}